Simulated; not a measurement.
{"formula": "RbKAs3", "space_group": "Fmmm", "property": "band gap", "method": {"name": "HSE06, without phonons or spin–orbit coupling, but for the values that name the coupling", "program": "dft", "known_error": "In our tests on 27 semiconductors to which it gave under 1 eV, HSE06 missed the measured gap by 0.2 eV on average."}, "notes": ["Coordinates of k are in the reciprocal axes of the conventional cell."], "structure": {"cell": {"a": 8.598, "b": 9.904, "c": 15.376}, "sites": [["Rb", "8f", 0.25, 0.25, 0.25], ["K", "8h", 0, 0.247, 0], ["As", "8i", 0, 0, 0.3457], ["As", "16n", 0.2421, 0, 0.4224]], "relaxed_in": "r²SCAN+rVV10", "starting_structure": "a calculated one, made by putting other elements into a structure from the Materials Project or the Crystallography Open Database and relaxing it with the learned potential PET-OMat"}, "values": {"band_gap_eV": 0.84, "gap_type": "direct", "valence_top_at": "zone-boundary point k = (0, 1, 0)", "conduction_bottom_at": "zone-boundary point k = (0, 1, 0)", "least_direct_gap_eV": 0.84, "band_gap_with_spin_orbit_eV": 0.84}, "ground_state": {"method": "r²SCAN+rVV10", "program": "dft", "energy_above_hull_meV_per_atom": 1, "band_gap_eV": 0.55, "magnetic_order": "none"}, "notes_on_the_results": {"notes": ["Spin–orbit coupling doesn't change the gap in r²SCAN on this structure, and so is taken not to change HSE06's."]}, "run_times": {"this_property": ["HSE06 single point with band energies (10 atoms, 45 k-points, bands at 8 k-points): 15 s on 16 vCPUs (AMD EPYC).", "r²SCAN single point, 2 runs (10 atoms): 7 s (32 k-points) and 11 s (128 k-points) on 4 vCPUs (AMD EPYC).", "r²SCAN single point with band energies (10 atoms, 75 k-points, bands at 72 k-points): 9 s on 16 vCPUs (AMD EPYC).", "r²SCAN single point with band energies (10 atoms, 75 k-points, bands at 27 k-points): 16 s on 4 vCPUs (AMD EPYC).", "r²SCAN+SOC single point with band energies (10 atoms, 45 k-points, with a search for the band edges over many further k-points): 16 s on 16 vCPUs (AMD EPYC).", "Together these used 13 vCPU-minutes.", "Of these, the runs added for a study of the band edges with spin–orbit coupling (methods run: r²SCAN, r²SCAN+SOC) used 8.9 vCPU-minutes.", "A calculation may also rest on runs that weren't added for it."]}}